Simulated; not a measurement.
{"series": "X–H → bare X + H in a nearby bond (X is the site's own atom), at the dangling bond that H123 leaves in a stack of SiO₂ on Si(110), and in stacks of the same bonding, by the channel's share of Ge", "what_changes": "the channel's share of Ge", "about": "These values are gathered from the members' own records, and the series may have further members that aren't given here. A pair of members is compared in the methods that have both. The methods disagree on it if two put it in opposite orders, each by more than any stated margin, and it's otherwise too close to tell if one is within that margin. Signs are counted likewise. A percentage is null where the mean size is within the margin. Agreement between methods doesn't show that they're right.", "quantities": [{"quantity": "the barrier from the start, in eV", "methods_and_checks": ["Plane-wave PAW DFT, with waves that fade out about a cutoff of 510 eV and end at 561, the one k-point (¼, ¼, ¼) and 0.01 eV of Gaussian smearing. A learned potential proposed each route, and r²SCAN and HSE06 each relaxed its ends and its elastic band, unless a member's note says otherwise. The other hybrids are single points on HSE06's path, and the other functionals on r²SCAN's. Each member has its own lowest route, so the partner atoms can differ, as well as what the series changes. A route has a start and an end. Each is this route's own local minimum, with the reactants or the products side by side, and their lowest form can lie well under it. Against 10 measured activation energies of H₂'s reaction with dangling bonds and of the H's loss, with zero-point terms, HSE06 was 0.35 eV off on average (16% of their size). That missed our marks, but beat predicting no change between like cases. The others' mean misses were: HISS 0.36 eV (17%), r²SCAN 0.39 eV (18%). At the Si and Ge of a channel, its barriers counted from H₂ in the gas were on average 0.33 eV too low (21%), and its energies to free an H atom 0.48 eV too high (18%). Some of the measured barriers count from H₂ dissolved in the oxide, which could move that first error by 0.1 eV (6%) either way. Those are all in Si, SiGe, SiC or SiO₂, and no other material's, passivant's or step's energy was checked."], "members": [{"member": "0%: a dangling bond on Si, backed by two O and one Si, with Si", "note": "In HSE06 and r²SCAN H232 ends on Si113 alone, and not midway in a bond.", "HSE06": 3.23, "HISS": 3.46, "r²SCAN": 3.09, "RPBE": 2.99}, {"member": "25%: a dangling bond on Si, backed by two O and one Si, with Si₀.₇₅Ge₀.₂₅", "note": "In HSE06 and r²SCAN H232 ends on Si113 alone, and not midway in a bond.", "HSE06": 3.13, "HISS": 3.37, "r²SCAN": 2.98, "RPBE": 2.86}], "agreement": {"margin": 0.05, "all methods": {"on_each_member's_sign": {"agree": 2, "disagree": 0}, "on_each_pair's_order": {"agree": 1, "disagree": 0}}, "HISS against HSE06": {"on_each_member's_sign": {"agree": 2, "disagree": 0}, "on_each_pair's_order": {"agree": 1, "disagree": 0}, "mean_difference": 0.235, "mean_absolute_difference_as_percent_of_the_mean_size": 7.4, "mean_absolute_difference_in_changes_between_members_as_percent_of_their_mean_size": 10.0}, "r²SCAN against HSE06": {"on_each_member's_sign": {"agree": 2, "disagree": 0}, "on_each_pair's_order": {"agree": 1, "disagree": 0}, "mean_difference": -0.145, "mean_absolute_difference_as_percent_of_the_mean_size": 4.6, "mean_absolute_difference_in_changes_between_members_as_percent_of_their_mean_size": 10.0}, "RPBE against HSE06": {"on_each_member's_sign": {"agree": 2, "disagree": 0}, "on_each_pair's_order": {"agree": 1, "disagree": 0}, "mean_difference": -0.255, "mean_absolute_difference_as_percent_of_the_mean_size": 8.0, "mean_absolute_difference_in_changes_between_members_as_percent_of_their_mean_size": 30.0}}}, {"quantity": "the reverse barrier, in eV", "methods_and_checks": ["Plane-wave PAW DFT, with waves that fade out about a cutoff of 510 eV and end at 561, the one k-point (¼, ¼, ¼) and 0.01 eV of Gaussian smearing. A learned potential proposed each route, and r²SCAN and HSE06 each relaxed its ends and its elastic band, unless a member's note says otherwise. The other hybrids are single points on HSE06's path, and the other functionals on r²SCAN's. Each member has its own lowest route, so the partner atoms can differ, as well as what the series changes. A route has a start and an end. Each is this route's own local minimum, with the reactants or the products side by side, and their lowest form can lie well under it. Against 10 measured activation energies of H₂'s reaction with dangling bonds and of the H's loss, with zero-point terms, HSE06 was 0.35 eV off on average (16% of their size). That missed our marks, but beat predicting no change between like cases. The others' mean misses were: HISS 0.36 eV (17%), r²SCAN 0.39 eV (18%). At the Si and Ge of a channel, its barriers counted from H₂ in the gas were on average 0.33 eV too low (21%), and its energies to free an H atom 0.48 eV too high (18%). Some of the measured barriers count from H₂ dissolved in the oxide, which could move that first error by 0.1 eV (6%) either way. Those are all in Si, SiGe, SiC or SiO₂, and no other material's, passivant's or step's energy was checked."], "members": [{"member": "0%: a dangling bond on Si, backed by two O and one Si, with Si", "note": "In HSE06 and r²SCAN H232 ends on Si113 alone, and not midway in a bond.", "HSE06": 0.81, "HISS": 0.83, "r²SCAN": 0.56, "RPBE": 0.7}, {"member": "25%: a dangling bond on Si, backed by two O and one Si, with Si₀.₇₅Ge₀.₂₅", "note": "In HSE06 and r²SCAN H232 ends on Si113 alone, and not midway in a bond.", "HSE06": 0.69, "HISS": 0.72, "r²SCAN": 0.43, "RPBE": 0.54}], "agreement": {"margin": 0.05, "all methods": {"on_each_member's_sign": {"agree": 2, "disagree": 0}, "on_each_pair's_order": {"agree": 1, "disagree": 0}}, "HISS against HSE06": {"on_each_member's_sign": {"agree": 2, "disagree": 0}, "on_each_pair's_order": {"agree": 1, "disagree": 0}, "mean_difference": 0.025, "mean_absolute_difference_as_percent_of_the_mean_size": 3.3, "mean_absolute_difference_in_changes_between_members_as_percent_of_their_mean_size": 8.3}, "r²SCAN against HSE06": {"on_each_member's_sign": {"agree": 2, "disagree": 0}, "on_each_pair's_order": {"agree": 1, "disagree": 0}, "mean_difference": -0.255, "mean_absolute_difference_as_percent_of_the_mean_size": 34.0, "mean_absolute_difference_in_changes_between_members_as_percent_of_their_mean_size": 8.3}, "RPBE against HSE06": {"on_each_member's_sign": {"agree": 2, "disagree": 0}, "on_each_pair's_order": {"agree": 1, "disagree": 0}, "mean_difference": -0.13, "mean_absolute_difference_as_percent_of_the_mean_size": 17.3, "mean_absolute_difference_in_changes_between_members_as_percent_of_their_mean_size": 33.3}}}, {"quantity": "the reaction energy, in eV", "methods_and_checks": ["Plane-wave PAW DFT, with waves that fade out about a cutoff of 510 eV and end at 561, the one k-point (¼, ¼, ¼) and 0.01 eV of Gaussian smearing. A learned potential proposed each route, and r²SCAN and HSE06 each relaxed its ends and its elastic band, unless a member's note says otherwise. The other hybrids are single points on HSE06's path, and the other functionals on r²SCAN's. Each member has its own lowest route, so the partner atoms can differ, as well as what the series changes. A route has a start and an end. Each is this route's own local minimum, with the reactants or the products side by side, and their lowest form can lie well under it. Against 10 measured activation energies of H₂'s reaction with dangling bonds and of the H's loss, with zero-point terms, HSE06 was 0.35 eV off on average (16% of their size). That missed our marks, but beat predicting no change between like cases. The others' mean misses were: HISS 0.36 eV (17%), r²SCAN 0.39 eV (18%). At the Si and Ge of a channel, its barriers counted from H₂ in the gas were on average 0.33 eV too low (21%), and its energies to free an H atom 0.48 eV too high (18%). Some of the measured barriers count from H₂ dissolved in the oxide, which could move that first error by 0.1 eV (6%) either way. Those are all in Si, SiGe, SiC or SiO₂, and no other material's, passivant's or step's energy was checked."], "members": [{"member": "0%: a dangling bond on Si, backed by two O and one Si, with Si", "note": "In HSE06 and r²SCAN H232 ends on Si113 alone, and not midway in a bond.", "HSE06": 2.42, "HISS": 2.63, "r²SCAN": 2.53, "RPBE": 2.29}, {"member": "25%: a dangling bond on Si, backed by two O and one Si, with Si₀.₇₅Ge₀.₂₅", "note": "In HSE06 and r²SCAN H232 ends on Si113 alone, and not midway in a bond.", "HSE06": 2.44, "HISS": 2.65, "r²SCAN": 2.55, "RPBE": 2.32}], "agreement": {"margin": 0.05, "all methods": {"on_each_member's_sign": {"agree": 2, "disagree": 0}, "on_each_pair's_order": {"agree": 0, "disagree": 0, "too_close_to_tell": 1}}, "HISS against HSE06": {"on_each_member's_sign": {"agree": 2, "disagree": 0}, "on_each_pair's_order": {"agree": 0, "disagree": 0, "too_close_to_tell": 1}, "mean_difference": 0.21, "mean_absolute_difference_as_percent_of_the_mean_size": 8.6, "mean_absolute_difference_in_changes_between_members_as_percent_of_their_mean_size": null}, "r²SCAN against HSE06": {"on_each_member's_sign": {"agree": 2, "disagree": 0}, "on_each_pair's_order": {"agree": 0, "disagree": 0, "too_close_to_tell": 1}, "mean_difference": 0.11, "mean_absolute_difference_as_percent_of_the_mean_size": 4.5, "mean_absolute_difference_in_changes_between_members_as_percent_of_their_mean_size": null}, "RPBE against HSE06": {"on_each_member's_sign": {"agree": 2, "disagree": 0}, "on_each_pair's_order": {"agree": 0, "disagree": 0, "too_close_to_tell": 1}, "mean_difference": -0.125, "mean_absolute_difference_as_percent_of_the_mean_size": 5.1, "mean_absolute_difference_in_changes_between_members_as_percent_of_their_mean_size": null}}}, {"quantity": "the top's height over the separated reactants, with the site neutral, any molecule in the gas and any carrier at the band edge of the material that each member names, in eV", "methods_and_checks": ["Plane-wave PAW DFT, with waves that fade out about a cutoff of 510 eV and end at 561, the one k-point (¼, ¼, ¼) and 0.01 eV of Gaussian smearing. A learned potential proposed each route, and r²SCAN and HSE06 each relaxed its ends and its elastic band, unless a member's note says otherwise. The other hybrids are single points on HSE06's path, and the other functionals on r²SCAN's. Each member has its own lowest route, so the partner atoms can differ, as well as what the series changes. A route has a start and an end. Each is this route's own local minimum, with the reactants or the products side by side, and their lowest form can lie well under it. Against 10 measured activation energies of H₂'s reaction with dangling bonds and of the H's loss, with zero-point terms, HSE06 was 0.35 eV off on average (16% of their size). That missed our marks, but beat predicting no change between like cases. The others' mean misses were: HISS 0.36 eV (17%), r²SCAN 0.39 eV (18%). At the Si and Ge of a channel, its barriers counted from H₂ in the gas were on average 0.33 eV too low (21%), and its energies to free an H atom 0.48 eV too high (18%). Some of the measured barriers count from H₂ dissolved in the oxide, which could move that first error by 0.1 eV (6%) either way. Those are all in Si, SiGe, SiC or SiO₂, and no other material's, passivant's or step's energy was checked."], "members": [{"member": "0%: a dangling bond on Si, backed by two O and one Si, with Si", "note": "In HSE06 and r²SCAN H232 ends on Si113 alone, and not midway in a bond.", "HSE06": 3.23, "HISS": 3.46, "r²SCAN": 3.09, "RPBE": 2.99}, {"member": "25%: a dangling bond on Si, backed by two O and one Si, with Si₀.₇₅Ge₀.₂₅", "note": "In HSE06 and r²SCAN H232 ends on Si113 alone, and not midway in a bond.", "HSE06": 3.13, "HISS": 3.37, "r²SCAN": 2.98, "RPBE": 2.86}], "agreement": {"margin": 0.05, "all methods": {"on_each_member's_sign": {"agree": 2, "disagree": 0}, "on_each_pair's_order": {"agree": 1, "disagree": 0}}, "HISS against HSE06": {"on_each_member's_sign": {"agree": 2, "disagree": 0}, "on_each_pair's_order": {"agree": 1, "disagree": 0}, "mean_difference": 0.235, "mean_absolute_difference_as_percent_of_the_mean_size": 7.4, "mean_absolute_difference_in_changes_between_members_as_percent_of_their_mean_size": 10.0}, "r²SCAN against HSE06": {"on_each_member's_sign": {"agree": 2, "disagree": 0}, "on_each_pair's_order": {"agree": 1, "disagree": 0}, "mean_difference": -0.145, "mean_absolute_difference_as_percent_of_the_mean_size": 4.6, "mean_absolute_difference_in_changes_between_members_as_percent_of_their_mean_size": 10.0}, "RPBE against HSE06": {"on_each_member's_sign": {"agree": 2, "disagree": 0}, "on_each_pair's_order": {"agree": 1, "disagree": 0}, "mean_difference": -0.255, "mean_absolute_difference_as_percent_of_the_mean_size": 8.0, "mean_absolute_difference_in_changes_between_members_as_percent_of_their_mean_size": 30.0}}}]}